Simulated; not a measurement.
{"property": "formation energy and charge levels of a defect in a 2D semiconductor or insulator", "host": "monolayer WTe₂ (2H)", "formula": "WTe2", "defect": "I on a site of Te", "symbol": "I_Te", "series": ["Atoms on a site of Te, in monolayer WTe₂, with what is put in changing", "Monolayers with I on the site of an anion, with the host changing"], "method": "Plane-wave PAW DFT in our DFT code, on a free-standing monolayer that repeats only in its plane, with no symmetry and no vibrations. r²SCAN+rVV10 made 65 rough relaxations in a cell of 36 sites at one k-point, from different sites, remade bonds, random moves and net spins, and from the lowest neutral shapes among 120 relaxations in a learned potential. The search had no starts from the learned potential PET-MAD. In 3,051 other cases its starts gave a neutral form over 0.1 eV (4% of a typical gap) below the other first starts' in 1.0%, and such a form of another defect in 2.4%. That test covered only neutral states. r²SCAN+rVV10 relaxed the lowest few at each charge in the main cell of 108 sites at Γ, and HSE06, which has no dispersion here, relaxed the lowest few of those, and each charge's shape at the next. r²SCAN+rVV10 also tried HSE06's lowest. rev-vdW-DF2 relaxed only r²SCAN+rVV10's lowest, or failing that HSE06's. Each of these three functionals has its own lattice, which is held. Forces were brought under 0.025 eV/Å. The charges from −2 to +2 were tried. The screened hybrid is a single point on HSE06's structure. It is r²SCAN with a share of exact exchange that follows the sheet's calculated screening, from 5% at short range to 100% at long range. Spin–orbit coupling is only in the values that name it, which are single points with any moment along the normal. Each listed charge's lowest state in the main cell was tested by our DFT code's search for lower electronic states. A charged cell is corrected to a lone defect by our own form of the dielectric-slab correction (after Komsa and others, Phys. Rev. X 4, 031044), with r²SCAN+rVV10's static polarisabilities and the far atoms' potentials.", "lab_check_and_known_error": "This kind missed its lab check for levels, sites and ionisation energies, and passed it for the type of doping. The levels were measured by tunnelling in Mo and W dichalcogenides on substrates, while these sheets are free, and are themselves uncertain by 0.1 to 0.35 eV. With spin–orbit shifts added, HSE06's one-electron levels missed 21 measured depths by 0.30 eV on average (14% of the gap, against a mark of 10%), mostly by being shallower, and ordered 87% of clearly different pairs rightly. Its charge transition levels missed 12 by 0.29 eV (15%), the screened hybrid's by 0.27 (14%), and both ordered only 55% rightly. HSE06 had the measured type of doping in 24 of 26 cases, and the site, shape or spin in 10 of 14, some of them measured on thicker crystals, and two hosts' ionisation energies missed by 3% on average. Before doubtful measurements were set aside those were 25 of 29, 10 of 15 and, for three hosts, 6%. No formation energy was checked against a measurement. In r²SCAN+rVV10, and mostly in Mo and W dichalcogenides, a cell about twice as large moved formation energies and levels by 0.02 eV on average (under 1% of the mean energy or gap), though a shallow carrier's can move by 0.2. In that functional VASP repeated 49 formation energies to 0.02 eV on average (0.7% of their mean size), and 99 levels to under 0.01 eV (0.3% of the gap). In 59 cases from across this kind, a search with three times the starts found an HSE06 state that was over 0.1 eV lower (4% of a typical gap) at 10 of 195 charges, by up to 0.85 eV, though at none in a Mo or W dichalcogenide.", "definitions": "A defect counts as named while its guests stay near their sites and no other atom leaves its own by most of a bond. Other defects of the same atoms, such as swaps, weren't searched in full. Charge transition levels are thermodynamic, between the lowest shapes and spins found at each charge, and include the weakly screened energy of charging a sheet in vacuum. Of the band gaps, only the screened hybrid's and G₀W₀'s have that energy too, so a level just beyond another method's edge (a negative depth) can be inside a free sheet's gap. The screened hybrid's depths can be a few tenths of an eV too large, as its gap is mostly wider than G₀W₀'s and lacks spin–orbit coupling. A substrate or a dielectric would narrow the gap, and make donors and acceptors shallower. A carrier spreads over the cell if its mean weight on the outer half of the atoms is over 60% of that on all. A charge that is only such a carrier isn't counted, and a method that doesn't hold a charge has no value for its levels. A defect that is positive at mid-gap acts as a donor, and one that is negative as an acceptor, while a neutral one may still be a deep trap. There two charges are given where a level lies within 0.1 eV, and a neutral defect's spread carrier counts as given up. The screening length is 2π times the in-plane polarisability. One-electron levels are Kohn–Sham eigenvalues above that method's valence band, aligned by the far atoms with no charge correction. They're among the ten bands on either side of the last filled one, less those that spread over the cell. Without spin or spin–orbit coupling each holds two electrons. HSE06's solid reservoirs have r²SCAN+rVV10's cells, which are scaled to its own minimum unless they hold layers, chains or molecules. In a limit that is rich in one of the host's elements, the monolayer sets the other's, and no further compound is considered. A method in which the monolayer is unstable against its elements has no such limits. Heights count from the bent sheet, and nearest atoms are in Å from the defect's middle, with z along the normal. Moments are Hirshfeld's. A small v is a vacancy.", "notes": ["This semiconducting 2H form of WTe₂ is metastable. In r²SCAN+rVV10 the 1T′ monolayer is 0.12 eV lower for each formula unit.", "I_Te(-1) has another spin within 0.05 eV in HSE06, so its spin is undecided.", "At the charge +2, r²SCAN+rVV10 didn't hold a further hole at the defect.", "In HSE06 the level to the charge -2 lies well inside the conduction band, and isn't listed.", "In HSE06 the charge -1 is stable over less than 0.15 eV, which is within the method's error."], "host_values": {"lattice_constants_Å": {"HSE06": [3.52], "r²SCAN+rVV10": [3.538], "rev-vdW-DF2": [3.541]}, "bonds_in_HSE06_Å": {"W–Te": [2.71]}, "band_gap_eV": {"HSE06": 1.53, "screened hybrid": 1.9, "r²SCAN+rVV10": 1.18, "rev-vdW-DF2": 1.1, "r²SCAN+rVV10 with spin–orbit coupling": 0.86, "G₀W₀ from r²SCAN, on HSE06's structure": 1.71}, "valence_band_from_the_vacuum_eV": {"HSE06": -5.0, "screened hybrid": -5.2, "r²SCAN+rVV10": -4.88, "rev-vdW-DF2": -4.9, "r²SCAN+rVV10 with spin–orbit coupling": -4.59}, "static_screening_length_in_r²SCAN+rVV10_Å": 61.4, "carriers_trapped_by_the_perfect_sheet": {"about": "In the same cells and methods, the sheet with no defect was searched for a pair of holes or of electrons that traps itself, from joined atoms and broken bonds, and in HSE06 for a single carrier, from a few distortions. A positive depth means that they are lower trapped than in the band, and a negative one that the state is metastable. No barrier to trapping was calculated, and none of this was checked against a measurement.", "states": [{"carriers": "an electron", "structure_in_HSE06": "No bond is made or broken. The largest moment is 0.49 μB, on W.", "transition": "(0/-1)", "below_the_conduction_band_eV": {"HSE06": -0.28, "screened hybrid": -0.08}}]}, "formation_energy_eV_per_formula_unit": {"HSE06": -0.39, "r²SCAN+rVV10": 0.01, "rev-vdW-DF2": 0.06}}, "formation_energy_when_neutral_eV": {"caution": "Some of these results are doubtful; see the notes after them.", "from solid I (Cmce) and solid Te (P3_121)": {"HSE06": 1.55, "r²SCAN+rVV10": 1.49, "rev-vdW-DF2": 1.42}, "on the two limits": "They are lower bounds, since a guest's own compounds with the host's elements may form first, which can raise them by several eV.", "W-rich, with I from solid I (Cmce)": {"HSE06": 1.36}, "Te-rich, with I from solid I (Cmce)": {"HSE06": 1.55}, "notes_on_the_results": {"caution": ["In rev-vdW-DF2 a carrier spreads over the cell, unlike in HSE06."]}}, "charge_with_the_Fermi_level_at_mid_gap": {"HSE06": "+1", "screened hybrid": "+1", "r²SCAN+rVV10": "+1", "rev-vdW-DF2": "+1"}, "charges_stable_within_the_gap": {"HSE06": [1, 0, -1], "screened hybrid": [1, 0, -1]}, "charge_transition_levels": [{"transition": "(+1/0)", "caution": "Some of these results are doubtful; see the notes after them.", "from_the_vacuum_eV": {"HSE06": -4.02, "screened hybrid": -4.01, "r²SCAN+rVV10": -4.07, "rev-vdW-DF2": -4.12, "r²SCAN+rVV10 with spin–orbit coupling": -4.07}, "above_the_valence_band_eV": {"HSE06": 0.98, "screened hybrid": 1.19, "r²SCAN+rVV10": 0.81, "rev-vdW-DF2": 0.78, "r²SCAN+rVV10 with spin–orbit coupling": 0.52}, "below_the_conduction_band_eV": {"HSE06": 0.55, "screened hybrid": 0.71, "r²SCAN+rVV10": 0.37, "rev-vdW-DF2": 0.32, "r²SCAN+rVV10 with spin–orbit coupling": 0.33}, "notes_on_the_results": {"caution": ["In rev-vdW-DF2 a carrier spreads over the cell, unlike in HSE06."]}}, {"transition": "(0/-1)", "caution": "Some of these results are doubtful; see the notes after them.", "from_the_vacuum_eV": {"HSE06": -3.49, "screened hybrid": -3.59, "r²SCAN+rVV10": -3.66, "rev-vdW-DF2": -3.81, "r²SCAN+rVV10 with spin–orbit coupling": -3.68}, "above_the_valence_band_eV": {"HSE06": 1.5, "screened hybrid": 1.61, "r²SCAN+rVV10": 1.22, "rev-vdW-DF2": 1.09, "r²SCAN+rVV10 with spin–orbit coupling": 0.91}, "below_the_conduction_band_eV": {"HSE06": 0.02, "screened hybrid": 0.29, "r²SCAN+rVV10": -0.04, "rev-vdW-DF2": 0.01, "r²SCAN+rVV10 with spin–orbit coupling": -0.05}, "notes_on_the_results": {"caution": ["In rev-vdW-DF2 a carrier spreads over the cell, unlike in HSE06."]}}], "agreement_of_the_methods": "HSE06, r²SCAN+rVV10 and rev-vdW-DF2 agree on the sign of the formation energy from the elements, and span 0.13 eV, or 8% of the largest. HSE06, screened hybrid, r²SCAN+rVV10 and rev-vdW-DF2 agree on its charge at mid-gap. From the vacuum, the 4 functionals' (+1/0) levels span 0.11 eV, or 7% of HSE06's gap. From the vacuum, the 4 functionals' (0/-1) levels span 0.32 eV, or 21% of HSE06's gap.", "states": [{"charge": 1, "method": "HSE06", "net_spin_μB": 0, "structure": "One I lies on a site of Te, with 3 W at 2.73 Å.", "Bader_charges_e": ["I -0.31"], "one_electron_levels_in_the_gap_eV": {"HSE06": [], "r²SCAN+rVV10 with spin–orbit coupling": []}, "charge_correction_eV": 0.67, "nearest_atoms": ["I 0.00 0.00 1.81", "W -1.79 1.03 0.02", "W 1.79 1.03 0.02", "W 0.00 -2.06 0.02", "Te 0.00 0.00 -1.75", "Te 1.77 -3.07 1.82", "Te -1.77 3.07 1.82", "Te -1.77 -3.07 1.82", "Te 3.55 0.00 1.82", "Te 1.77 3.07 1.82", "Te -3.55 0.00 1.82"]}, {"charge": 0, "method": "HSE06", "net_spin_μB": 1, "structure": "One I lies 0.07 Å inwards and 0.06 Å sideways from a site of Te, with 3 W at 2.74 and 2.77 (×2) Å.", "largest_moments_μB": ["W 0.65", "W 0.35", "W -0.09", "W 0.06", "W -0.05"], "Bader_charges_e": ["I -0.33"], "one_electron_levels_in_the_gap_eV": {"HSE06": ["0.71: up, filled, 72% on W, 25% on Te", "0.10: down, filled, 71% on W, 28% on Te"], "r²SCAN+rVV10 with spin–orbit coupling": ["0.54: filled"]}, "nearest_atoms": ["I 0.00 0.00 1.75", "W 0.00 -2.13 0.02", "W 1.91 1.01 0.02", "W -1.98 0.87 0.02", "Te 0.00 0.00 -1.69", "Te -1.74 2.99 1.75", "Te 1.77 -3.11 1.83", "Te 1.80 3.04 1.84", "Te -1.78 -3.11 1.82", "Te 3.57 -0.06 1.85", "Te -3.61 -0.10 1.90"], "next_states_found": [{"higher_by_eV": {"HSE06": 0.11}, "net_spin_μB": 1, "structure": "One I lies 0.14 Å outwards and 0.09 Å sideways from a site of Te, with 3 W at 2.70 and 2.74 (×2) Å."}]}, {"charge": -1, "method": "HSE06", "net_spin_μB": 0, "structure": "One I lies 0.44 Å outwards from a site of Te, with 3 W at 2.77 and 2.81 (×2) Å. Of the host's atoms, these have drawn together: W–W from 3.52 to 2.94 Å (×2) and W–W from 3.52 to 3.02 Å.", "Bader_charges_e": ["I -0.33"], "one_electron_levels_in_the_gap_eV": {"HSE06": ["0.69: filled, 62% on W, 33% on Te, 5% on I"], "r²SCAN+rVV10 with spin–orbit coupling": ["0.36 (×2): filled"]}, "charge_correction_eV": 0.65, "nearest_atoms": ["I 0.00 0.00 2.24", "W 0.00 -1.68 0.04", "W 1.51 0.84 0.03", "W -1.51 0.84 0.03", "Te -1.70 -3.08 1.74", "Te 1.70 -3.08 1.74", "Te -3.50 0.02 1.77", "Te -1.79 3.00 1.75", "Te 3.50 0.02 1.77", "Te 1.79 3.00 1.75", "Te 0.00 0.00 -2.06"], "next_states_found": [{"higher_by_eV": {"HSE06": 0.03}, "net_spin_μB": 2, "structure": "One I lies 0.11 Å inwards and 0.05 Å sideways from a site of Te, with 3 W at 2.77 (×2) and 2.81 Å."}, {"higher_by_eV": {"HSE06": 0.13}, "net_spin_μB": 0, "structure": "One I lies 0.05 Å inwards and 0.07 Å sideways from a site of Te, with 3 W at 2.73, 2.78 and 2.81 Å. Of the host's atoms, these have drawn together: W–W from 3.52 to 2.87 Å, W–W from 3.52 to 3.07 Å and W–W from 3.52 to 3.16 Å."}]}], "lowest_neutral_shapes_of_the_search": [{"method": "r²SCAN+rVV10, roughly, in the small cell", "above_the_lowest_eV": 0.0, "net_spin_μB": 1, "structure": "One I lies 0.06 Å inwards and 0.06 Å sideways from a site of Te, with 3 W at 2.75 and 2.78 (×2) Å."}, {"method": "r²SCAN+rVV10, roughly, in the small cell", "above_the_lowest_eV": 0.25, "net_spin_μB": 1, "structure": "One I lies 0.05 Å inwards and 0.05 Å sideways from a site of Te, with 3 W at 2.73 and 2.83 (×2) Å. Of the host's atoms, these have drawn together: W–W from 3.54 to 2.89 Å, W–W from 3.54 to 2.93 Å (×2), W–W from 3.54 to 2.94 Å, W–W from 3.54 to 2.95 Å (×2) and W–W from 3.54 to 2.97 Å, among others."}, {"method": "r²SCAN+rVV10, roughly, in the small cell", "above_the_lowest_eV": 1.75, "net_spin_μB": 1, "structure": "One W lies 0.20 Å from the sheet's middle plane, in a hollow, with 2 W at 2.62 and 2.67 Å, 6 Te at 2.70 (×2), 2.71, 2.89, 2.97 and 3.28 Å and 1 I at 2.72 Å. One I lies 0.12 Å inwards and 0.16 Å sideways from a site of Te, with 3 W at 2.73 (×2) and 2.89 Å. A site of W is empty, and around it Te–Te is 3.37, 3.39, 3.45, 3.64, 3.73 and 4.03 Å, against 3.54 and 3.60 Å in the perfect sheet. Those two sites are 2.72 Å apart. Of the host's atoms, these have drawn together: W–W from 3.54 to 3.17 Å."}, {"method": "r²SCAN+rVV10, roughly, in the small cell", "above_the_lowest_eV": 1.8, "net_spin_μB": 1, "structure": "One W lies 0.22 Å from the sheet's middle plane, in a hollow, with 2 W at 2.62 and 2.68 Å, 6 Te at 2.68, 2.70 (×2), 2.90, 3.00 and 3.27 Å and 1 I at 2.74 Å. One I lies 0.20 Å outwards and 0.24 Å sideways from a site of Te, with 3 W at 2.74, 2.81 and 2.83 Å. A site of W is empty, and around it Te–Te is 3.38, 3.47, 3.63 (×2), 3.67 and 3.71 Å, against 3.54 and 3.60 Å in the perfect sheet. Those two sites are 2.72 Å apart. Of the host's atoms, these have drawn together: W–W from 3.54 to 3.17 Å."}], "run_times": ["r²SCAN+rVV10 single point in our DFT code (36 atoms): 15 s on 4 vCPUs (AMD EPYC).", "r²SCAN+rVV10 rough relaxations of the search, up to eight in turn, in our DFT code, 15 runs (36 atoms): 39 to 3,094 s each on 4 vCPUs (AMD EPYC 9755).", "relaxations with a learned potential, and not DFT (36 atoms): 9 s on one shared H100.", "r²SCAN+rVV10 single point in our DFT code, 6 runs (108 atoms): 45 to 324 s each on 16 vCPUs (AMD EPYC, AMD EPYC 9755).", "r²SCAN+rVV10 relaxation in our DFT code, 12 runs (108 atoms): 88 to 1,711 s each on 16 vCPUs (AMD EPYC 9755, Intel Xeon 6975P-C).", "HSE06 single point in our DFT code (108 atoms): 13 s on one H100.", "HSE06 relaxation in our DFT code, 15 runs (108 atoms): 13 to 55 s each on one H100.", "HSE06 search for a lower electronic state in our DFT code, 5 runs (108 atoms): 52 to 69 s each on one H100.", "r²SCAN+rVV10 search for a lower electronic state in our DFT code, 4 runs (108 atoms): 839 to 995 s each on 16 vCPUs (AMD EPYC 9755).", "screened hybrid single point in our DFT code (108 atoms): 33 s on one H200.", "screened hybrid single point with a search for a lower electronic state in our DFT code, 4 runs (108 atoms): 52 to 173 s each on one H100.", "rev-vdW-DF2 single point in our DFT code (108 atoms): 26 s on 16 vCPUs (AMD EPYC).", "rev-vdW-DF2 relaxation with a search for a lower electronic state in our DFT code, 4 runs (108 atoms): 134 to 745 s each on 16 vCPUs (AMD EPYC 9755).", "r²SCAN+rVV10 spin–orbit single point in our DFT code (108 atoms): 17 s on one H200.", "r²SCAN+rVV10 spin–orbit single point with a search for a lower electronic state in our DFT code, 4 runs (108 atoms): 25 to 67 s each on one H100."]}